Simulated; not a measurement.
{"formula": "CrTe2", "space_group": "P-3m1", "property": "relaxed structure and ground state", "method": {"name": "PBE0", "program": "dft", "in_general": "The crystal is relaxed with density functional theory in a plane-wave PAW code, using PBE0, a hybrid functional with a quarter of exact exchange, with spin. DFT starts from a learned potential's guess (PET-MAD or PET-OMat) where that lies near the starting structure, and from the starting structure too where the guess goes far. A few collinear magnetic orders are tried wherever a moment survives, and the relaxation keeps the starting symmetry unless such an order lowers it. All this is at 0 K, for perfectly ordered crystals, without zero-point energy, spin–orbit coupling, a Hubbard U or long-range dispersion forces. Here r²SCAN relaxes each crystal first and searches its magnetic orders. PBE0 then relaxes it again on a coarser k-mesh, and its energy is corrected to the usual mesh by the change that r²SCAN shows between the two. In HSE06, where we tested it, that leaves an error of about 2 meV per atom in an insulator, and up to 20 in a metal. Where both functionals give a crystal no moments and a gap of over 0.15 eV, and r²SCAN shows that the coarser mesh displaces its structure, that is corrected in the same way."}, "notes": ["PBE0 began from r²SCAN's result, and ran on a coarser k-mesh. Its energy is corrected to the usual mesh by the change that r²SCAN shows between the two, which in a metal leaves it uncertain by 5 to 20 meV per atom."], "structure": {"cell": {"a": 3.876, "c": 6.09}, "sites": [["Cr", "1a", 0, 0, 0], ["Te", "2d", "1/3", "2/3", 0.2518]], "relaxed_in": "PBE0", "starting_structure": "a calculated one from the Materials Project", "before_relaxation": {"space_group": "P-3m1", "cell": {"a": 3.863, "c": 6.2}, "sites": [["Cr", "1a", 0, 0, 0], ["Te", "2d", "1/3", "2/3", 0.2479]]}}, "values": {"volume_Å3_per_atom": 26.41, "density_g_per_cm3": 6.44, "formation_energy_eV_per_atom": -0.345, "band_gap_eV": 0.0, "magnetic_order": "antiferromagnetic", "net_spin_moment_μB_per_formula_unit": 0.0, "largest_atomic_spin_moment_μB": 3.26}, "notes_on_the_results": {"notes": ["Relaxed CrTe₂: space group P-3m1, 3 atoms in the primitive cell, 26.41 Å³ per atom, 6.44 g/cm³", "Neighbours: Cr has 6 Te at 2.71 Å [CrTe₆ octahedron]. Te has 3 Cr at 2.71 Å. The shortest Cr–Cr distance is 3.88 Å.", "The strongest bonds, judged by their lengths, form layers, and the shortest contact between those is Te–Te at 3.76 Å.", "Formation energy: −0.345 eV per atom, from antiferromagnetic bcc Cr (space group Im-3m) and trigonal Te (space group P3_121).", "Magnetism: undecided, since PBE0 can't rank its best parallel and opposed orders. The results here are for the one that is antiferromagnetic, with no net moment. Spins are parallel out to 3.88 Å, and opposed in all of the Cr–Cr pairs at 6.09 Å and in none at 6.71 Å. The spins form alternating (001) layers, 6.1 Å apart. The moments within atomic spheres, whose radii are about 0.4 of each atom's shortest bond and so grow with it, are Cr ±3.26, Te ±0.24 μB. r²SCAN searched the magnetic orders from eight collinear starts, and its best with opposed spins was then relaxed in PBE0, as were parallel spins. In PBE0 it lies 10.4 meV per Cr below them, give or take 60 on these k-meshes, which is too little to rank them. The order that can't be ranked against this one has a net moment. In r²SCAN itself, the best order with opposed spins lies 1.9 meV per Cr above parallel spins.", "r²SCAN had relaxed the crystal to 26.86 Å³ per atom.", "Band gap (PBE0): none, so it is a metal. The run keeps the crystal's symmetry, so it would miss a gap that needs orbitals or charges to order."]}, "run_times": {"this_calculation": ["r²SCAN single point, 11 runs: from 4 s (3 atoms, 144 k-points, spin-polarised) to 45 s (3 atoms, 3,179 k-points, spin-polarised) on 4 vCPUs, summing to 2.4 min.", "r²SCAN single point, 3 runs (12 atoms, 144 k-points, spin-polarised, light settings): 7 to 10 s each on 16 vCPUs, summing to 25 s.", "r²SCAN relaxation (3 atoms, 576 k-points, spin-polarised, 7 steps): 18 s on 4 vCPUs (AMD EPYC).", "r²SCAN relaxation, 4 runs (spin-polarised): from 6 s (6 atoms, 300 k-points, 7 steps) to 29 s (6 atoms, 1,734 k-points, 6 steps) on 16 vCPUs (AMD EPYC), summing to 73 s.", "r²SCAN+U single point, 19 runs (spin-polarised): from 3 s (3 atoms, 144 k-points) to 18 s (3 atoms, 3,179 k-points) on 4 vCPUs (AMD EPYC), summing to 2.0 min.", "r²SCAN+U single point, 2 runs (12 atoms, 144 k-points, spin-polarised, light settings): 7 to 14 s each on 16 vCPUs (AMD EPYC).", "r²SCAN+U search for the lowest filling of the orbitals, 2 runs (36 k-points, spin-polarised, light settings): 3 s (6 atoms) and 10 s (3 atoms) on 4 vCPUs (AMD EPYC).", "PBE0 single point, 4 runs (spin-polarised): from 2.2 min (6 atoms, 192 k-points) to 3.6 min (3 atoms, 384 k-points) on 16 vCPUs (AMD EPYC), summing to 11 min.", "PBEsol+U single point, 12 runs (36 k-points, spin-polarised): from 3 s (3 atoms) to 9 s (6 atoms) on 4 vCPUs, summing to 54 s.", "PBEsol+U search for the lowest filling of the orbitals, 2 runs (36 k-points, spin-polarised, light settings): 4 s (6 atoms) and 9 s (3 atoms) on 4 vCPUs.", "PBE0 relaxation, 2 runs (spin-polarised): 3.9 min (3 atoms, 384 k-points, 4 steps) and 8.2 min (6 atoms, 192 k-points, 6 steps) on 16 vCPUs (AMD EPYC).", "Together these used 7.1 vCPU-hours."]}}